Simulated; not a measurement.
{"formula": "Hf5Al2C3", "space_group": "R-3m", "property": "plasma frequency and Fermi velocity", "method": {"name": "r²SCAN", "program": "The DFT code and BoltzTraP2 26.3.1", "known_error": "In our tests on 28 metals, its plasma frequencies missed the measured ones by 13% in the median and were mostly too high, most of all in the magnets Fe and FeSn, at 1.7 and 2.6 times the measured."}, "notes": ["BoltzTraP2 interpolated the bands from 968 irreducible k-points. The sums over the Fermi surface are at 300 K, without spin–orbit coupling. The plasma frequency is Drude's, unscreened. All electrons are taken to have one mean free path λ, which isn't calculated. Correlations that make electrons heavier are left out."], "structure": {"cell": {"a": 3.275, "c": 50.915}, "sites": [["Hf", "3a", 0, 0, 0], ["Hf", "6c", 0, 0, 0.1912], ["Hf", "6c", 0, 0, 0.283], ["Al", "6c", 0, 0, 0.0964], ["C", "3b", 0, 0, 0.5], ["C", "6c", 0, 0, 0.3606]], "relaxed_in": "r²SCAN", "starting_structure": "a calculated one, made by putting other elements into a structure from the Materials Project or the Crystallography Open Database and relaxing it with the learned potential PET-OMat"}, "values": {"plasma_frequency_eV": 3.83, "rms_fermi_velocity_1e5_m_per_s": 6.06, "resistivity_times_mean_free_path_1e-16_ohm_m2": 20.8, "lowest_plasma_frequency_eV": 1.76, "highest_plasma_frequency_eV": 4.53, "resistivity_times_mean_free_path_along_best_axis_1e-16_ohm_m2": 15.2, "resistivity_times_mean_free_path_along_worst_axis_1e-16_ohm_m2": 79.0}, "ground_state": {"method": "r²SCAN", "program": "dft", "energy_above_hull_meV_per_atom": 10, "magnetic_order": "none"}, "notes_on_the_results": {"notes": ["The plasma frequency is 4.53 eV in the ab plane and 1.76 along c, with a root mean square of 3.83. On their own k-mesh, these sums have 0.24 states per eV and atom at the Fermi level.", "The resistivity times λ is 15.2 × 10⁻¹⁶ Ω m² in the ab plane and 79.0 along c, with a harmonic mean of 20.8."]}, "run_times": {"this_property": ["r²SCAN single point with band energies (10 atoms, 361 k-points, bands at 56 k-points): 15 s on 4 vCPUs (AMD EPYC).", "r²SCAN single point with band energies, 6 runs (10 atoms, 361 k-points): from 9 s (bands at 320 k-points) to 19 s (bands at 391 k-points) on 16 vCPUs (AMD EPYC), summing to 77 s.", "BoltzTraP2, band interpolation and Boltzmann transport, 4 runs (10 atoms, 5 bands): from 4 s (56 irreducible k-points) to 10 s (968 irreducible k-points) on 4 vCPUs (AMD EPYC), summing to 24 s.", "Together these used 23 vCPU-minutes."]}}